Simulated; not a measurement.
{"formula": "HfTaAl2", "space_group": "P4/mmm", "property": "plasma frequency and Fermi velocity", "method": {"name": "r²SCAN", "program": "The DFT code and BoltzTraP2 26.3.1", "known_error": "In our tests on 28 metals, its plasma frequencies missed the measured ones by 13% in the median and were mostly too high, most of all in the magnets Fe and FeSn, at 1.7 and 2.6 times the measured."}, "notes": ["BoltzTraP2 interpolated the bands from 270 irreducible k-points. The sums over the Fermi surface are at 300 K, without spin–orbit coupling. The plasma frequency is Drude's, unscreened. All electrons are taken to have one mean free path λ, which isn't calculated. Correlations that make electrons heavier are left out."], "structure": {"cell": {"a": 4.11, "c": 4.143}, "sites": [["Hf", "1a", 0, 0, 0], ["Ta", "1c", 0.5, 0.5, 0], ["Al", "2e", 0, 0.5, 0.5]], "relaxed_in": "r²SCAN", "starting_structure": "a calculated one from the Alexandria database"}, "values": {"plasma_frequency_eV": 6.0, "rms_fermi_velocity_1e5_m_per_s": 6.93, "resistivity_times_mean_free_path_1e-16_ohm_m2": 9.81, "lowest_plasma_frequency_eV": 5.94, "highest_plasma_frequency_eV": 6.04, "resistivity_times_mean_free_path_along_best_axis_1e-16_ohm_m2": 9.45, "resistivity_times_mean_free_path_along_worst_axis_1e-16_ohm_m2": 9.99}, "ground_state": {"method": "r²SCAN", "program": "dft", "energy_above_hull_meV_per_atom": 106, "magnetic_order": "none"}, "notes_on_the_results": {"notes": ["The plasma frequency is 6.04 eV in the ab plane and 5.94 along c, with a root mean square of 6.00. On their own k-mesh, these sums have 0.50 states per eV and atom at the Fermi level.", "The resistivity times λ is 9.99 × 10⁻¹⁶ Ω m² in the ab plane and 9.45 along c, with a harmonic mean of 9.81."]}, "run_times": {"this_property": ["r²SCAN single point with band energies, 3 runs (4 atoms, 588 k-points): from 12 s (bands at 112 k-points) to 18 s (bands at 320 k-points) on 4 vCPUs (Intel Xeon), summing to 45 s.", "BoltzTraP2, band interpolation and Boltzmann transport, 2 runs (4 atoms): 8 s (4 bands, 112 irreducible k-points) and 10 s (5 bands, 270 irreducible k-points) on 4 vCPUs (Intel Xeon).", "Together these used 4.2 vCPU-minutes."]}}